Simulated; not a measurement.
{"material": "amorphous SrZrO₃ on GaN", "family": "amorphous insulators on GaN and silicon carbide", "design": {"channel": "GaN", "host": "Sr", "guest": "Zr", "share": 0.5, "nitrogen": 0}, "what": "one periodic stack of amorphous SrZrO₃ and GaN(0001), with two interfaces", "formula": "Ga120Sr21Zr21H18N120O72", "method": "Quenched from the melt with the learned potential PET-MAD, and partly relaxed in r²SCAN with the channel's inner planes held. The barriers use this stack's line-up, HSE06 edges for the channel, and dielectric-dependent PBE0 edges for the vibrating glass. The channel is two mirrored halves, whose backs are capped with hydrogen and face each other across a gap.", "check_against_measurements": {"summary": "Barriers for holes were compared with 18 photoemission values from three groups, mostly of simple oxides on GaN. A change of insulator within one group's values was 0.63 eV off, against 1.03 eV for predicting no change, but among the metal oxides alone it was hardly better than predicting no change. Barriers for electrons failed the same check (1.6 eV off, no better than no change), and oxynitrides, the interface's own dipole and the other properties are unchecked.", "properties": {"barrier for holes": {"bar": "missed, with an error in a change of 0.63 eV, where 0.5 was allowed and predicting no change gives 1.03", "least_change_taken_as_resolved": "0.65 eV"}}, "failed": {"barrier for electrons": "an error in a change of 1.63 eV, against a bar of 0.50 and 1.60 for predicting no change"}}, "known_limit": "Against 12 measured cases on GaN and SiC, ten of this method's conduction edges were within about 0.8 eV, as often high as low. MgO's was about 3 eV too low, and that of an oxide of Al and Ti 1.5 eV too high. So a change in the barrier for electrons between insulators was no better than predicting none.", "caveats": ["By our own rule, a cell is partly crystallised if its cations' strongest Bragg peak is over half a perfect crystal's. Glassy ones have 0.15 to 0.4 of it, and some lie between.", "The hybrid's gaps of these glasses can miss those of real films by about 2 eV either way. Silica's is 9.9 eV against a measured 8.9 (Afanas'ev and Stesmans, 2000), and MgO's barriers on GaN are 2.3 eV for holes and 0.1 for electrons, against a measured 1.2 and 2.8 (Supardan and colleagues, 2019)."], "against_photoemission": "This very pair wasn't compared. In the check's ZrO₂ on GaN, the insulator's conduction edge over the channel's valence edge is 0.32 eV below one group's measured value, and the barrier for holes is 0.75 eV above one group's measured value. This design may miss by another amount.", "quench_ps": 13.8, "partly_crystallised": false, "strongest_bragg_peak_of_the_cations": 0.386, "barriers_ev": {"electrons": 1.565, "holes": 0.886}, "r2scan_gap_at_one_k_point_ev": 2.012, "largest_force_left_ev_angstrom": 0.068, "structure_from_learned_potential": {"lattice_angstrom": [[9.567, 5.524, 0.0], [-9.567, 5.524, 0.0], [0.0, 0.0, 48.07]], "sites_fractional": [["Ga", 0.0038, 0.4996, 0.5848], ["Ga", 0.1677, 0.8339, 0.5852], ["Ga", 0.9891, 0.9901, 0.5867], ["Ga", 0.169, 0.3343, 0.5728], ["Ga", 0.3322, 0.6696, 0.5834], ["Ga", 0.3314, 0.1639, 0.5847], ["Ga", 0.4924, 0.4932, 0.5822], ["Ga", 0.6607, 0.8264, 0.5842], ["Ga", 0.5055, 0.0009, 0.5844], ["Ga", 0.6598, 0.3301, 0.5839], ["Ga", 0.8378, 0.6579, 0.5818], ["Ga", 0.835, 0.1687, 0.5854], ["N", 0.1655, 0.6681, 0.5704], ["N", 0.3353, 0.9998, 0.5712], ["N", 0.1604, 0.1599, 0.572], ["N", 0.3332, 0.5051, 0.5679], ["N", 0.5003, 0.8332, 0.5702], ["N", 0.4931, 0.3282, 0.5693], ["N", 0.6659, 0.6598, 0.571], ["N", 0.8284, 0.9964, 0.5715], ["N", 0.6685, 0.1678, 0.5708], ["N", 0.8334, 0.4902, 0.5701], ["N", 0.0018, 0.8333, 0.5706], ["N", 0.001, 0.3341, 0.5692], ["Ga", 0.1663, 0.6671, 0.53], ["Ga", 0.3339, 0.9994, 0.5304], ["Ga", 0.1658, 0.162, 0.5292], ["Ga", 0.336, 0.5036, 0.5277], ["Ga", 0.5006, 0.834, 0.5297], ["Ga", 0.4994, 0.3323, 0.5294], ["Ga", 0.667, 0.6664, 0.5299], ["Ga", 0.8328, 0.9997, 0.5306], ["Ga", 0.6668, 0.1668, 0.5302], ["Ga", 0.8332, 0.498, 0.5296], ["Ga", 0.0011, 0.8338, 0.53], ["Ga", 0.9967, 0.3335, 0.5286], ["N", 0.0, 0.5, 0.5163], ["N", 0.1667, 0.8333, 0.5163], ["N", 0.0, 0.0, 0.5163], ["N", 0.1667, 0.3333, 0.5163], ["N", 0.3333, 0.6667, 0.5163], ["N", 0.3333, 0.1667, 0.5163], ["N", 0.5, 0.5, 0.5163], ["N", 0.6667, 0.8333, 0.5163], ["N", 0.5, 0.0, 0.5163], ["N", 0.6667, 0.3333, 0.5163], ["N", 0.8333, 0.6667, 0.5163], ["N", 0.8333, 0.1667, 0.5163], ["Ga", 0.0, 0.5, 0.4756], ["Ga", 0.1667, 0.8333, 0.4756], ["Ga", 0.0, 0.0, 0.4756], ["Ga", 0.1667, 0.3333, 0.4756], ["Ga", 0.3333, 0.6667, 0.4756], ["Ga", 0.3333, 0.1667, 0.4756], ["Ga", 0.5, 0.5, 0.4756], ["Ga", 0.6667, 0.8333, 0.4756], ["Ga", 0.5, 0.0, 0.4756], ["Ga", 0.6667, 0.3333, 0.4756], ["Ga", 0.8333, 0.6667, 0.4756], ["Ga", 0.8333, 0.1667, 0.4756], ["N", 0.1667, 0.6667, 0.4623], ["N", 0.3333, 1.0, 0.4623], ["N", 0.1667, 0.1667, 0.4623], ["N", 0.3333, 0.5, 0.4623], ["N", 0.5, 0.8333, 0.4623], ["N", 0.5, 0.3333, 0.4623], ["N", 0.6667, 0.6667, 0.4623], ["N", 0.8333, 1.0, 0.4623], ["N", 0.6667, 0.1667, 0.4623], ["N", 0.8333, 0.5, 0.4623], ["N", 0.0, 0.8333, 0.4623], ["N", 1.0, 0.3333, 0.4623], ["Ga", 0.1667, 0.6667, 0.4216], ["Ga", 0.3333, 1.0, 0.4216], ["Ga", 0.1667, 0.1667, 0.4216], ["Ga", 0.3333, 0.5, 0.4216], ["Ga", 0.5, 0.8333, 0.4216], ["Ga", 0.5, 0.3333, 0.4216], ["Ga", 0.6667, 0.6667, 0.4216], ["Ga", 0.8333, 1.0, 0.4216], ["Ga", 0.6667, 0.1667, 0.4216], ["Ga", 0.8333, 0.5, 0.4216], ["Ga", 0.0, 0.8333, 0.4216], ["Ga", 1.0, 0.3333, 0.4216], ["N", 0.0, 0.5, 0.4083], ["N", 0.1667, 0.8333, 0.4083], ["N", 0.0, 0.0, 0.4083], ["N", 0.1667, 0.3333, 0.4083], ["N", 0.3333, 0.6667, 0.4083], ["N", 0.3333, 0.1667, 0.4083], ["N", 0.5, 0.5, 0.4083], ["N", 0.6667, 0.8333, 0.4083], ["N", 0.5, 0.0, 0.4083], ["N", 0.6667, 0.3333, 0.4083], ["N", 0.8333, 0.6667, 0.4083], ["N", 0.8333, 0.1667, 0.4083], ["Ga", 0.0, 0.5, 0.3676], ["Ga", 0.1667, 0.8333, 0.3676], ["Ga", 0.0, 0.0, 0.3676], ["Ga", 0.1667, 0.3333, 0.3676], ["Ga", 0.3333, 0.6667, 0.3676], ["Ga", 0.3333, 0.1667, 0.3676], ["Ga", 0.5, 0.5, 0.3676], ["Ga", 0.6667, 0.8333, 0.3676], ["Ga", 0.5, 0.0, 0.3676], ["Ga", 0.6667, 0.3333, 0.3676], ["Ga", 0.8333, 0.6667, 0.3676], ["Ga", 0.8333, 0.1667, 0.3676], ["N", 0.1667, 0.6667, 0.3543], ["N", 0.3333, 1.0, 0.3543], ["N", 0.1667, 0.1667, 0.3543], ["N", 0.3333, 0.5, 0.3543], ["N", 0.5, 0.8333, 0.3543], ["N", 0.5, 0.3333, 0.3543], ["N", 0.6667, 0.6667, 0.3543], ["N", 0.8333, 1.0, 0.3543], ["N", 0.6667, 0.1667, 0.3543], ["N", 0.8333, 0.5, 0.3543], ["N", 0.0, 0.8333, 0.3543], ["N", 1.0, 0.3333, 0.3543], ["H", 0.3333, 1.0, 0.333], ["H", 0.1667, 0.1667, 0.333], ["H", 0.3333, 0.5, 0.333], ["H", 0.5, 0.8333, 0.333], ["H", 0.6667, 0.6667, 0.333], ["H", 0.6667, 0.1667, 0.333], ["H", 0.8333, 0.5, 0.333], ["H", 0.0, 0.8333, 0.333], ["H", 1.0, 0.3333, 0.333], ["Ga", 0.002, 0.5092, 0.9971], ["Ga", 0.17, 0.8377, 0.0021], ["Ga", 0.0027, 0.0029, 0.0017], ["Ga", 0.1742, 0.3405, 0.9991], ["Ga", 0.3311, 0.668, 0.9995], ["Ga", 0.3362, 0.1708, 0.9991], ["Ga", 0.5129, 0.5065, 0.9984], ["Ga", 0.6683, 0.8377, 0.0007], ["Ga", 0.4987, 0.9995, 0.0005], ["Ga", 0.6638, 0.332, 0.0004], ["Ga", 0.8332, 0.6697, 0.0079], ["Ga", 0.8373, 0.1719, 0.9985], ["N", 0.1658, 0.668, 0.0136], ["N", 0.3362, 0.0051, 0.0138], ["N", 0.1694, 0.1707, 0.0133], ["N", 0.3437, 0.5078, 0.0125], ["N", 0.499, 0.8337, 0.0135], ["N", 0.5003, 0.3344, 0.0135], ["N", 0.67, 0.6744, 0.0149], ["N", 0.836, 0.0056, 0.0129], ["N", 0.6686, 0.1663, 0.0132], ["N", 0.8331, 0.5011, 0.0128], ["N", 0.0016, 0.8352, 0.015], ["N", 0.0023, 0.3411, 0.0114], ["Ga", 0.1665, 0.666, 0.054], ["Ga", 0.3346, 0.0017, 0.0542], ["Ga", 0.1681, 0.1682, 0.0538], ["Ga", 0.3351, 0.5013, 0.0532], ["Ga", 0.4992, 0.833, 0.054], ["Ga", 0.4995, 0.3333, 0.0538], ["Ga", 0.6647, 0.6671, 0.0553], ["Ga", 0.8335, 0.0012, 0.0538], ["Ga", 0.6672, 0.166, 0.0538], ["Ga", 0.8338, 0.498, 0.0545], ["Ga", 0.0017, 0.835, 0.0556], ["Ga", 0.0005, 0.3344, 0.0529], ["N", 0.0, 0.5, 0.0673], ["N", 0.1667, 0.8333, 0.0673], ["N", 0.0, 0.0, 0.0673], ["N", 0.1667, 0.3333, 0.0673], ["N", 0.3333, 0.6667, 0.0673], ["N", 0.3333, 0.1667, 0.0673], ["N", 0.5, 0.5, 0.0673], ["N", 0.6667, 0.8333, 0.0673], ["N", 0.5, 0.0, 0.0673], ["N", 0.6667, 0.3333, 0.0673], ["N", 0.8333, 0.6667, 0.0673], ["N", 0.8333, 0.1667, 0.0673], ["Ga", 0.0, 0.5, 0.1081], ["Ga", 0.1667, 0.8333, 0.1081], ["Ga", 0.0, 0.0, 0.1081], ["Ga", 0.1667, 0.3333, 0.1081], ["Ga", 0.3333, 0.6667, 0.1081], ["Ga", 0.3333, 0.1667, 0.1081], ["Ga", 0.5, 0.5, 0.1081], ["Ga", 0.6667, 0.8333, 0.1081], ["Ga", 0.5, 0.0, 0.1081], ["Ga", 0.6667, 0.3333, 0.1081], ["Ga", 0.8333, 0.6667, 0.1081], ["Ga", 0.8333, 0.1667, 0.1081], ["N", 0.1667, 0.6667, 0.1214], ["N", 0.3333, 1.0, 0.1214], ["N", 0.1667, 0.1667, 0.1214], ["N", 0.3333, 0.5, 0.1214], ["N", 0.5, 0.8333, 0.1214], ["N", 0.5, 0.3333, 0.1214], ["N", 0.6667, 0.6667, 0.1214], ["N", 0.8333, 1.0, 0.1214], ["N", 0.6667, 0.1667, 0.1214], ["N", 0.8333, 0.5, 0.1214], ["N", 0.0, 0.8333, 0.1214], ["N", 1.0, 0.3333, 0.1214], ["Ga", 0.1667, 0.6667, 0.1621], ["Ga", 0.3333, 1.0, 0.1621], ["Ga", 0.1667, 0.1667, 0.1621], ["Ga", 0.3333, 0.5, 0.1621], ["Ga", 0.5, 0.8333, 0.1621], ["Ga", 0.5, 0.3333, 0.1621], ["Ga", 0.6667, 0.6667, 0.1621], ["Ga", 0.8333, 1.0, 0.1621], ["Ga", 0.6667, 0.1667, 0.1621], ["Ga", 0.8333, 0.5, 0.1621], ["Ga", 0.0, 0.8333, 0.1621], ["Ga", 1.0, 0.3333, 0.1621], ["N", 0.0, 0.5, 0.1754], ["N", 0.1667, 0.8333, 0.1754], ["N", 0.0, 0.0, 0.1754], ["N", 0.1667, 0.3333, 0.1754], ["N", 0.3333, 0.6667, 0.1754], ["N", 0.3333, 0.1667, 0.1754], ["N", 0.5, 0.5, 0.1754], ["N", 0.6667, 0.8333, 0.1754], ["N", 0.5, 0.0, 0.1754], ["N", 0.6667, 0.3333, 0.1754], ["N", 0.8333, 0.6667, 0.1754], ["N", 0.8333, 0.1667, 0.1754], ["Ga", 0.0, 0.5, 0.2161], ["Ga", 0.1667, 0.8333, 0.2161], ["Ga", 0.0, 0.0, 0.2161], ["Ga", 0.1667, 0.3333, 0.2161], ["Ga", 0.3333, 0.6667, 0.2161], ["Ga", 0.3333, 0.1667, 0.2161], ["Ga", 0.5, 0.5, 0.2161], ["Ga", 0.6667, 0.8333, 0.2161], ["Ga", 0.5, 0.0, 0.2161], ["Ga", 0.6667, 0.3333, 0.2161], ["Ga", 0.8333, 0.6667, 0.2161], ["Ga", 0.8333, 0.1667, 0.2161], ["N", 0.1667, 0.6667, 0.2294], ["N", 0.3333, 1.0, 0.2294], ["N", 0.1667, 0.1667, 0.2294], ["N", 0.3333, 0.5, 0.2294], ["N", 0.5, 0.8333, 0.2294], ["N", 0.5, 0.3333, 0.2294], ["N", 0.6667, 0.6667, 0.2294], ["N", 0.8333, 1.0, 0.2294], ["N", 0.6667, 0.1667, 0.2294], ["N", 0.8333, 0.5, 0.2294], ["N", 0.0, 0.8333, 0.2294], ["N", 1.0, 0.3333, 0.2294], ["H", 0.3333, 1.0, 0.2507], ["H", 0.1667, 0.1667, 0.2507], ["H", 0.3333, 0.5, 0.2507], ["H", 0.5, 0.8333, 0.2507], ["H", 0.6667, 0.6667, 0.2507], ["H", 0.6667, 0.1667, 0.2507], ["H", 0.8333, 0.5, 0.2507], ["H", 0.0, 0.8333, 0.2507], ["H", 1.0, 0.3333, 0.2507], ["O", 0.3483, 0.8032, 0.9095], ["O", 0.9815, 0.98, 0.8078], ["Zr", 0.0247, 0.1691, 0.817], ["Sr", 0.8168, 0.4202, 0.6514], ["O", 0.7012, 0.6598, 0.8481], ["O", 0.5342, 0.3681, 0.8359], ["Zr", 0.5893, 0.6386, 0.7623], ["Zr", 0.6623, 0.6349, 0.6981], ["Sr", 0.3098, 0.9341, 0.8729], ["Sr", 0.6236, 0.2338, 0.718], ["Sr", 0.756, 0.5136, 0.9345], ["O", 0.0336, 0.2471, 0.7769], ["Zr", 0.8622, 0.3012, 0.7814], ["O", 0.6238, 0.5646, 0.6543], ["O", 0.469, 0.6459, 0.9159], ["O", 0.7692, 0.418, 0.8595], ["O", 0.0046, 0.9765, 0.9642], ["O", 0.6752, 0.3135, 0.9629], ["O", 0.1679, 0.8552, 0.9644], ["O", 0.1085, 0.1369, 0.9161], ["O", 0.5735, 0.4579, 0.8982], ["Sr", 0.5134, 0.2125, 0.7977], ["O", 0.2351, 0.6943, 0.8528], ["O", 0.3615, 0.3975, 0.6697], ["Sr", 0.7506, 0.0427, 0.6569], ["Sr", 0.9485, 0.9409, 0.7577], ["Sr", 0.7277, 0.102, 0.865], ["O", 0.1969, 0.3639, 0.9625], ["O", 0.8506, 0.7979, 0.6787], ["O", 0.6641, 0.1189, 0.7733], ["O", 0.2112, 0.2953, 0.835], ["O", 0.4964, 0.5689, 0.7247], ["O", 0.3316, 0.1647, 0.9601], ["Sr", 0.9236, 0.6112, 0.727], ["Zr", 0.502, 0.8144, 0.9387], ["Sr", 0.9894, 0.3444, 0.7024], ["O", 0.2504, 0.5549, 0.6677], ["O", 0.0127, 0.1737, 0.6758], ["O", 0.6771, 0.2546, 0.9055], ["Zr", 0.1659, 0.6637, 0.6503], ["Zr", 0.6151, 0.6491, 0.886], ["Sr", 0.1144, 0.3206, 0.6386], ["O", 0.7599, 0.2262, 0.6823], ["O", 0.1371, 0.8648, 0.9117], ["O", 0.4371, 0.95, 0.7305], ["O", 0.5277, 0.1115, 0.8536], ["O", 0.16, 0.0516, 0.7216], ["O", 0.8627, 0.6465, 0.6195], ["Zr", 0.5017, 0.9201, 0.7675], ["Zr", 0.7526, 0.5303, 0.8256], ["O", 0.5229, 0.01, 0.6231], ["O", 0.7679, 0.7164, 0.7366], ["Zr", 0.1809, 0.2233, 0.8767], ["O", 0.1968, 0.4566, 0.7298], ["O", 0.3074, 0.8467, 0.6723], ["O", 0.3335, 0.1751, 0.8813], ["O", 0.3205, 0.1515, 0.6238], ["Zr", 0.5652, 0.2932, 0.8717], ["Zr", 0.1657, 0.0176, 0.9401], ["O", 0.0958, 0.8279, 0.7561], ["Sr", 0.3174, 0.3184, 0.7193], ["O", 0.4322, 0.1681, 0.6725], ["O", 0.8356, 0.1726, 0.9585], ["O", 0.0219, 0.5859, 0.6806], ["Zr", 0.2805, 0.9961, 0.743], ["Zr", 0.3032, 0.6299, 0.8847], ["Sr", 0.1546, 0.7459, 0.7981], ["O", 0.4138, 0.4475, 0.6175], ["O", 0.0607, 0.4917, 0.7945], ["O", 0.4757, 0.6775, 0.8621], ["O", 0.8724, 0.2037, 0.6217], ["Zr", 0.2095, 0.4886, 0.7691], ["Zr", 0.7965, 0.7567, 0.6388], ["Zr", 0.3718, 0.0028, 0.6451], ["O", 0.6406, 0.7859, 0.6225], ["O", 0.7969, 0.7831, 0.9007], ["O", 0.6215, 0.3378, 0.6209], ["Sr", 0.0038, 0.4832, 0.8469], ["O", 0.5015, 0.9904, 0.9614], ["O", 0.3366, 0.6691, 0.6214], ["O", 0.7644, 0.387, 0.8001], ["O", 0.3204, 0.7033, 0.7662], ["O", 0.3835, 0.4868, 0.7782], ["O", 0.4134, 0.1975, 0.7501], ["O", 0.8773, 0.2221, 0.8245], ["O", 0.2247, 0.4127, 0.8902], ["Sr", 0.3836, 0.3917, 0.9345], ["O", 0.6933, 0.4743, 0.7015], ["O", 0.646, 0.9858, 0.9147], ["O", 0.1944, 0.843, 0.6239], ["O", 0.5529, 0.736, 0.6792], ["O", 0.3634, 0.9665, 0.7851], ["Sr", 0.8514, 0.9758, 0.9303], ["O", 0.0034, 0.5471, 0.9588], ["Zr", 0.6587, 0.153, 0.9405], ["Sr", 0.0412, 0.3619, 0.9327], ["Sr", 0.931, 0.8515, 0.8542], ["O", 0.9536, 0.9517, 0.6246], ["O", 0.8715, 0.3766, 0.7433], ["Sr", 0.44, 0.5123, 0.826], ["Zr", 0.471, 0.3345, 0.6466], ["O", 0.6215, 0.8272, 0.7711], ["O", 0.9823, 0.0972, 0.8623], ["O", 0.6582, 0.5704, 0.7923], ["O", 0.0359, 0.5076, 0.6227], ["O", 0.5806, 0.5169, 0.9637], ["O", 0.1021, 0.5674, 0.9049], ["Sr", 0.0824, 0.0129, 0.6735], ["Sr", 0.3578, 0.7, 0.7099], ["O", 0.9569, 0.6712, 0.8299], ["Zr", 0.4421, 0.6056, 0.6483], ["Zr", 0.1648, 0.717, 0.9351], ["O", 0.3156, 0.6964, 0.9611], ["O", 0.6574, 0.8321, 0.9627]]}, "structure_after_r2scan": {"lattice_angstrom": [[9.567, 5.524, 0.0], [-9.567, 5.524, 0.0], [0.0, 0.0, 48.07]], "sites_fractional": [["Ga", 0.0029, 0.4987, 0.5852], ["Ga", 0.1672, 0.8328, 0.5853], ["Ga", 0.9879, 0.9886, 0.5868], ["Ga", 0.1692, 0.3342, 0.5736], ["Ga", 0.3319, 0.6687, 0.5834], ["Ga", 0.331, 0.1627, 0.5847], ["Ga", 0.492, 0.4919, 0.5823], ["Ga", 0.6597, 0.8249, 0.5842], ["Ga", 0.5058, 0.0004, 0.5844], ["Ga", 0.6602, 0.3296, 0.5843], ["Ga", 0.8374, 0.6575, 0.582], ["Ga", 0.8353, 0.1667, 0.5851], ["N", 0.1649, 0.667, 0.5705], ["N", 0.3353, 0.9988, 0.5712], ["N", 0.1602, 0.1594, 0.5719], ["N", 0.3334, 0.5045, 0.5679], ["N", 0.4997, 0.8324, 0.5701], ["N", 0.4934, 0.3273, 0.5694], ["N", 0.6655, 0.6587, 0.5709], ["N", 0.8276, 0.994, 0.5712], ["N", 0.6688, 0.1674, 0.5708], ["N", 0.8332, 0.49, 0.5702], ["N", 0.0017, 0.8325, 0.5707], ["N", 0.0013, 0.3342, 0.5693], ["Ga", 0.1661, 0.667, 0.5302], ["Ga", 0.3339, 0.9992, 0.5305], ["Ga", 0.1657, 0.1621, 0.5295], ["Ga", 0.3358, 0.5035, 0.5279], ["Ga", 0.5005, 0.834, 0.5299], ["Ga", 0.4996, 0.3323, 0.5295], ["Ga", 0.667, 0.6662, 0.53], ["Ga", 0.8325, 0.9993, 0.5306], ["Ga", 0.6667, 0.1668, 0.5304], ["Ga", 0.8332, 0.498, 0.5299], ["Ga", 0.0011, 0.8336, 0.5302], ["Ga", 0.9971, 0.3338, 0.5289], ["N", 0.0, 0.5, 0.5163], ["N", 0.1667, 0.8333, 0.5163], ["N", 0.0, 0.0, 0.5163], ["N", 0.1667, 0.3333, 0.5163], ["N", 0.3333, 0.6667, 0.5163], ["N", 0.3333, 0.1667, 0.5163], ["N", 0.5, 0.5, 0.5163], ["N", 0.6667, 0.8333, 0.5163], ["N", 0.5, 0.0, 0.5163], ["N", 0.6667, 0.3333, 0.5163], ["N", 0.8333, 0.6667, 0.5163], ["N", 0.8333, 0.1667, 0.5163], ["Ga", 0.0, 0.5, 0.4756], ["Ga", 0.1667, 0.8333, 0.4756], ["Ga", 0.0, 0.0, 0.4756], ["Ga", 0.1667, 0.3333, 0.4756], ["Ga", 0.3333, 0.6667, 0.4756], ["Ga", 0.3333, 0.1667, 0.4756], ["Ga", 0.5, 0.5, 0.4756], ["Ga", 0.6667, 0.8333, 0.4756], ["Ga", 0.5, 0.0, 0.4756], ["Ga", 0.6667, 0.3333, 0.4756], ["Ga", 0.8333, 0.6667, 0.4756], ["Ga", 0.8333, 0.1667, 0.4756], ["N", 0.1667, 0.6667, 0.4623], ["N", 0.3333, 1.0, 0.4623], ["N", 0.1667, 0.1667, 0.4623], ["N", 0.3333, 0.5, 0.4623], ["N", 0.5, 0.8333, 0.4623], ["N", 0.5, 0.3333, 0.4623], ["N", 0.6667, 0.6667, 0.4623], ["N", 0.8333, 1.0, 0.4623], ["N", 0.6667, 0.1667, 0.4623], ["N", 0.8333, 0.5, 0.4623], ["N", 0.0, 0.8333, 0.4623], ["N", 1.0, 0.3333, 0.4623], ["Ga", 0.1667, 0.6667, 0.4216], ["Ga", 0.3333, 1.0, 0.4216], ["Ga", 0.1667, 0.1667, 0.4216], ["Ga", 0.3333, 0.5, 0.4216], ["Ga", 0.5, 0.8333, 0.4216], ["Ga", 0.5, 0.3333, 0.4216], ["Ga", 0.6667, 0.6667, 0.4216], ["Ga", 0.8333, 1.0, 0.4216], ["Ga", 0.6667, 0.1667, 0.4216], ["Ga", 0.8333, 0.5, 0.4216], ["Ga", 0.0, 0.8333, 0.4216], ["Ga", 1.0, 0.3333, 0.4216], ["N", 0.0, 0.5, 0.4083], ["N", 0.1667, 0.8333, 0.4083], ["N", 0.0, 0.0, 0.4083], ["N", 0.1667, 0.3333, 0.4083], ["N", 0.3333, 0.6667, 0.4083], ["N", 0.3333, 0.1667, 0.4083], ["N", 0.5, 0.5, 0.4083], ["N", 0.6667, 0.8333, 0.4083], ["N", 0.5, 0.0, 0.4083], ["N", 0.6667, 0.3333, 0.4083], ["N", 0.8333, 0.6667, 0.4083], ["N", 0.8333, 0.1667, 0.4083], ["Ga", 0.0, 0.5, 0.3676], ["Ga", 0.1667, 0.8333, 0.3676], ["Ga", 0.0, 0.0, 0.3676], ["Ga", 0.1667, 0.3333, 0.3676], ["Ga", 0.3333, 0.6667, 0.3676], ["Ga", 0.3333, 0.1667, 0.3676], ["Ga", 0.5, 0.5, 0.3676], ["Ga", 0.6667, 0.8333, 0.3676], ["Ga", 0.5, 0.0, 0.3676], ["Ga", 0.6667, 0.3333, 0.3676], ["Ga", 0.8333, 0.6667, 0.3676], ["Ga", 0.8333, 0.1667, 0.3676], ["N", 0.1667, 0.6667, 0.3543], ["N", 0.3333, 1.0, 0.3543], ["N", 0.1667, 0.1667, 0.3543], ["N", 0.3333, 0.5, 0.3543], ["N", 0.5, 0.8333, 0.3543], ["N", 0.5, 0.3333, 0.3543], ["N", 0.6667, 0.6667, 0.3543], ["N", 0.8333, 1.0, 0.3543], ["N", 0.6667, 0.1667, 0.3543], ["N", 0.8333, 0.5, 0.3543], ["N", 0.0, 0.8333, 0.3543], ["N", 1.0, 0.3333, 0.3543], ["H", 0.3333, 1.0, 0.333], ["H", 0.1667, 0.1667, 0.333], ["H", 0.3333, 0.5, 0.333], ["H", 0.5, 0.8333, 0.333], ["H", 0.6667, 0.6667, 0.333], ["H", 0.6667, 0.1667, 0.333], ["H", 0.8333, 0.5, 0.333], ["H", 0.0, 0.8333, 0.333], ["H", 1.0, 0.3333, 0.333], ["Ga", 0.0014, 0.5087, 0.9973], ["Ga", 0.1693, 0.837, 0.002], ["Ga", 0.0013, 0.0016, 0.0014], ["Ga", 0.1737, 0.3401, 0.999], ["Ga", 0.3308, 0.6679, 0.9994], ["Ga", 0.3349, 0.1695, 0.9989], ["Ga", 0.513, 0.5062, 0.9983], ["Ga", 0.6674, 0.837, 0.0004], ["Ga", 0.4982, 0.9992, 0.0003], ["Ga", 0.6632, 0.3317, 0.0001], ["Ga", 0.8325, 0.6694, 0.0074], ["Ga", 0.8366, 0.1712, 0.9984], ["N", 0.1658, 0.6679, 0.0137], ["N", 0.336, 0.0046, 0.0138], ["N", 0.1683, 0.1695, 0.0132], ["N", 0.3435, 0.5075, 0.0125], ["N", 0.4985, 0.8337, 0.0135], ["N", 0.4996, 0.3336, 0.0134], ["N", 0.6696, 0.6742, 0.0149], ["N", 0.8353, 0.005, 0.0129], ["N", 0.6682, 0.1659, 0.0131], ["N", 0.8324, 0.5006, 0.0129], ["N", 0.0012, 0.8347, 0.015], ["N", 0.0018, 0.3404, 0.0115], ["Ga", 0.1666, 0.666, 0.0539], ["Ga", 0.3347, 0.0018, 0.054], ["Ga", 0.1678, 0.168, 0.0536], ["Ga", 0.3352, 0.5014, 0.0531], ["Ga", 0.4991, 0.8331, 0.0538], ["Ga", 0.4993, 0.3331, 0.0536], ["Ga", 0.6647, 0.6672, 0.0551], ["Ga", 0.8334, 0.0012, 0.0537], ["Ga", 0.667, 0.1659, 0.0536], ["Ga", 0.8336, 0.4981, 0.0543], ["Ga", 0.0015, 0.8349, 0.0553], ["Ga", 0.0003, 0.3342, 0.0527], ["N", 0.0, 0.5, 0.0673], ["N", 0.1667, 0.8333, 0.0673], ["N", 0.0, 0.0, 0.0673], ["N", 0.1667, 0.3333, 0.0673], ["N", 0.3333, 0.6667, 0.0673], ["N", 0.3333, 0.1667, 0.0673], ["N", 0.5, 0.5, 0.0673], ["N", 0.6667, 0.8333, 0.0673], ["N", 0.5, 0.0, 0.0673], ["N", 0.6667, 0.3333, 0.0673], ["N", 0.8333, 0.6667, 0.0673], ["N", 0.8333, 0.1667, 0.0673], ["Ga", 0.0, 0.5, 0.1081], ["Ga", 0.1667, 0.8333, 0.1081], ["Ga", 0.0, 0.0, 0.1081], ["Ga", 0.1667, 0.3333, 0.1081], ["Ga", 0.3333, 0.6667, 0.1081], ["Ga", 0.3333, 0.1667, 0.1081], ["Ga", 0.5, 0.5, 0.1081], ["Ga", 0.6667, 0.8333, 0.1081], ["Ga", 0.5, 0.0, 0.1081], ["Ga", 0.6667, 0.3333, 0.1081], ["Ga", 0.8333, 0.6667, 0.1081], ["Ga", 0.8333, 0.1667, 0.1081], ["N", 0.1667, 0.6667, 0.1214], ["N", 0.3333, 1.0, 0.1214], ["N", 0.1667, 0.1667, 0.1214], ["N", 0.3333, 0.5, 0.1214], ["N", 0.5, 0.8333, 0.1214], ["N", 0.5, 0.3333, 0.1214], ["N", 0.6667, 0.6667, 0.1214], ["N", 0.8333, 1.0, 0.1214], ["N", 0.6667, 0.1667, 0.1214], ["N", 0.8333, 0.5, 0.1214], ["N", 0.0, 0.8333, 0.1214], ["N", 1.0, 0.3333, 0.1214], ["Ga", 0.1667, 0.6667, 0.1621], ["Ga", 0.3333, 1.0, 0.1621], ["Ga", 0.1667, 0.1667, 0.1621], ["Ga", 0.3333, 0.5, 0.1621], ["Ga", 0.5, 0.8333, 0.1621], ["Ga", 0.5, 0.3333, 0.1621], ["Ga", 0.6667, 0.6667, 0.1621], ["Ga", 0.8333, 1.0, 0.1621], ["Ga", 0.6667, 0.1667, 0.1621], ["Ga", 0.8333, 0.5, 0.1621], ["Ga", 0.0, 0.8333, 0.1621], ["Ga", 1.0, 0.3333, 0.1621], ["N", 0.0, 0.5, 0.1754], ["N", 0.1667, 0.8333, 0.1754], ["N", 0.0, 0.0, 0.1754], ["N", 0.1667, 0.3333, 0.1754], ["N", 0.3333, 0.6667, 0.1754], ["N", 0.3333, 0.1667, 0.1754], ["N", 0.5, 0.5, 0.1754], ["N", 0.6667, 0.8333, 0.1754], ["N", 0.5, 0.0, 0.1754], ["N", 0.6667, 0.3333, 0.1754], ["N", 0.8333, 0.6667, 0.1754], ["N", 0.8333, 0.1667, 0.1754], ["Ga", 0.0, 0.5, 0.2161], ["Ga", 0.1667, 0.8333, 0.2161], ["Ga", 0.0, 0.0, 0.2161], ["Ga", 0.1667, 0.3333, 0.2161], ["Ga", 0.3333, 0.6667, 0.2161], ["Ga", 0.3333, 0.1667, 0.2161], ["Ga", 0.5, 0.5, 0.2161], ["Ga", 0.6667, 0.8333, 0.2161], ["Ga", 0.5, 0.0, 0.2161], ["Ga", 0.6667, 0.3333, 0.2161], ["Ga", 0.8333, 0.6667, 0.2161], ["Ga", 0.8333, 0.1667, 0.2161], ["N", 0.1667, 0.6667, 0.2294], ["N", 0.3333, 1.0, 0.2294], ["N", 0.1667, 0.1667, 0.2294], ["N", 0.3333, 0.5, 0.2294], ["N", 0.5, 0.8333, 0.2294], ["N", 0.5, 0.3333, 0.2294], ["N", 0.6667, 0.6667, 0.2294], ["N", 0.8333, 1.0, 0.2294], ["N", 0.6667, 0.1667, 0.2294], ["N", 0.8333, 0.5, 0.2294], ["N", 0.0, 0.8333, 0.2294], ["N", 1.0, 0.3333, 0.2294], ["H", 0.3333, 1.0, 0.2507], ["H", 0.1667, 0.1667, 0.2507], ["H", 0.3333, 0.5, 0.2507], ["H", 0.5, 0.8333, 0.2507], ["H", 0.6667, 0.6667, 0.2507], ["H", 0.6667, 0.1667, 0.2507], ["H", 0.8333, 0.5, 0.2507], ["H", 0.0, 0.8333, 0.2507], ["H", 1.0, 0.3333, 0.2507], ["O", 0.3455, 0.801, 0.9096], ["O", 0.9814, 0.9806, 0.8075], ["Zr", 0.0228, 0.169, 0.8169], ["Sr", 0.8133, 0.4291, 0.6533], ["O", 0.6943, 0.6502, 0.8483], ["O", 0.5287, 0.3618, 0.8357], ["Zr", 0.5842, 0.6325, 0.7618], ["Zr", 0.6606, 0.6287, 0.6979], ["Sr", 0.3028, 0.9285, 0.8728], ["Sr", 0.621, 0.2297, 0.7177], ["Sr", 0.7559, 0.51, 0.9336], ["O", 0.033, 0.2475, 0.7769], ["Zr", 0.8576, 0.2966, 0.7812], ["O", 0.6223, 0.5612, 0.654], ["O", 0.466, 0.6426, 0.916], ["O", 0.7633, 0.4046, 0.8584], ["O", 0.999, 0.9715, 0.964], ["O", 0.6739, 0.3116, 0.9628], ["O", 0.1671, 0.8548, 0.9645], ["O", 0.1039, 0.1347, 0.9163], ["O", 0.5711, 0.4535, 0.8982], ["Sr", 0.508, 0.2069, 0.7973], ["O", 0.233, 0.6911, 0.8531], ["O", 0.361, 0.3938, 0.6697], ["Sr", 0.7493, 0.0412, 0.6569], ["Sr", 0.944, 0.9333, 0.7573], ["Sr", 0.7298, 0.1119, 0.8654], ["O", 0.196, 0.3636, 0.9625], ["O", 0.8475, 0.7943, 0.6787], ["O", 0.66, 0.1139, 0.7732], ["O", 0.2082, 0.2945, 0.8354], ["O", 0.4935, 0.5602, 0.724], ["O", 0.328, 0.1626, 0.9602], ["Sr", 0.9236, 0.6068, 0.7277], ["Zr", 0.5007, 0.8126, 0.9384], ["Sr", 0.9864, 0.3417, 0.7022], ["O", 0.2498, 0.5513, 0.6676], ["O", 0.0105, 0.1689, 0.6766], ["O", 0.6756, 0.2534, 0.9056], ["Zr", 0.1662, 0.6612, 0.6502], ["Zr", 0.6103, 0.6433, 0.886], ["Sr", 0.1129, 0.3148, 0.6394], ["O", 0.7583, 0.2264, 0.6814], ["O", 0.1338, 0.862, 0.9121], ["O", 0.432, 0.945, 0.7304], ["O", 0.5207, 0.1049, 0.8543], ["O", 0.155, 0.0453, 0.7216], ["O", 0.8604, 0.6464, 0.6196], ["Zr", 0.4971, 0.9154, 0.7673], ["Zr", 0.7466, 0.5224, 0.8252], ["O", 0.5239, 0.0086, 0.6229], ["O", 0.7641, 0.7077, 0.7364], ["Zr", 0.1765, 0.2204, 0.8767], ["O", 0.1928, 0.4565, 0.7296], ["O", 0.3093, 0.8442, 0.6719], ["O", 0.3294, 0.1726, 0.8816], ["O", 0.3199, 0.1485, 0.6235], ["Zr", 0.5589, 0.2876, 0.8715], ["Zr", 0.1617, 0.015, 0.9401], ["O", 0.0917, 0.8236, 0.7564], ["Sr", 0.3078, 0.3121, 0.7195], ["O", 0.4301, 0.1645, 0.6722], ["O", 0.8343, 0.1706, 0.9587], ["O", 0.0261, 0.588, 0.6812], ["Zr", 0.277, 0.9918, 0.7432], ["Zr", 0.3, 0.6264, 0.885], ["Sr", 0.1511, 0.7432, 0.7984], ["O", 0.4121, 0.4442, 0.6173], ["O", 0.0559, 0.4897, 0.7945], ["O", 0.47, 0.6702, 0.8621], ["O", 0.877, 0.1942, 0.6211], ["Zr", 0.2037, 0.484, 0.7692], ["Zr", 0.7932, 0.7556, 0.6388], ["Zr", 0.372, 0.0001, 0.6449], ["O", 0.6377, 0.7834, 0.6221], ["O", 0.7927, 0.7788, 0.9002], ["O", 0.6218, 0.3351, 0.6211], ["Sr", 0.0014, 0.4815, 0.8464], ["O", 0.5004, 0.9896, 0.9613], ["O", 0.3346, 0.6651, 0.6212], ["O", 0.7582, 0.3836, 0.7986], ["O", 0.3171, 0.6997, 0.7668], ["O", 0.3786, 0.482, 0.7775], ["O", 0.4084, 0.1934, 0.7499], ["O", 0.8744, 0.2208, 0.824], ["O", 0.2196, 0.4086, 0.8909], ["Sr", 0.3823, 0.3885, 0.9345], ["O", 0.6972, 0.471, 0.7002], ["O", 0.6446, 0.9848, 0.9148], ["O", 0.194, 0.8406, 0.6238], ["O", 0.5529, 0.733, 0.6789], ["O", 0.3584, 0.9625, 0.7847], ["Sr", 0.8492, 0.9725, 0.9294], ["O", 0.0018, 0.5457, 0.9592], ["Zr", 0.6577, 0.151, 0.9405], ["Sr", 0.0389, 0.3574, 0.9321], ["Sr", 0.9211, 0.8473, 0.8529], ["O", 0.9514, 0.9485, 0.6244], ["O", 0.8675, 0.3695, 0.7428], ["Sr", 0.4378, 0.5087, 0.8254], ["Zr", 0.4688, 0.3303, 0.6465], ["O", 0.6178, 0.8227, 0.7692], ["O", 0.9781, 0.0962, 0.8621], ["O", 0.6538, 0.5696, 0.7927], ["O", 0.031, 0.5044, 0.6231], ["O", 0.5819, 0.5167, 0.9637], ["O", 0.0985, 0.5654, 0.9053], ["Sr", 0.0795, 0.0062, 0.6738], ["Sr", 0.3556, 0.6955, 0.7099], ["O", 0.9502, 0.6659, 0.8301], ["Zr", 0.4406, 0.602, 0.6482], ["Zr", 0.1626, 0.7149, 0.9354], ["O", 0.3154, 0.6957, 0.9612], ["O", 0.6558, 0.8313, 0.9626]]}, "definitions": "The barrier for holes is the channel's valence edge less the insulator's, and that for electrons is the insulator's conduction edge less the channel's. By our own rule, the glass's valence edge passes over one filled level for every 20 anions, which in oxides usually puts it 0.2 to 0.7 eV under the highest, and with nitrogen can put it further. Its conduction edge passes over up to as many empty levels that are spread over fewer than ten atoms.", "run_times": ["r²SCAN and HSE06 on the channel's crystal (4 atoms): 11 s on 16 vCPUs (Intel Xeon).", "melt, quench and vibrations of the glass with PET-MAD, 6 runs (100 atoms): 1,918 to 2,003 s each on 4 vCPUs (AMD EPYC).", "r²SCAN relaxation of the glass in the DFT code, 6 runs (100 atoms): 253 to 902 s each on 16 vCPUs (AMD EPYC, Intel Xeon).", "levels of the glass in the DFT code, once with HSE06 and twice with dielectric-dependent PBE0, 6 runs (100 atoms): 263 to 706 s each on 16 vCPUs (AMD EPYC, Intel Xeon).", "melt and quench of the insulator on the channel with PET-MAD, 10 runs (282 atoms): 787 to 1,663 s each on 16 vCPUs (AMD EPYC, Intel Xeon).", "r²SCAN relaxation of the stack in the DFT code, 10 runs (372 atoms): 418 to 1,068 s each on 16 vCPUs (AMD EPYC, Intel Xeon)."]}